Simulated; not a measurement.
{"formula": "Sc3FeSi3", "space_group": "Pnma", "property": "magnetic ground state among collinear orders", "method": {"name": "r²SCAN", "program": "dft", "known_error": "On metals of V to Ni other than oxides and halides in our tests, it told rightly whether a magnet has a net moment or is an antiferromagnet in 82 of 96, made strong magnets' net moments 14% too large on average, and gave moments to 13 of 22 that have no magnetic order. Its competing phases and elements may have used any of our builds. Put on one zero, their energies agreed within 0.13 meV per atom in nine of ten, but about one magnetic run in fifty ended in another state."}, "notes": ["The moments are spins alone, and a site's is that within a sphere whose radius is about 0.4 of its atom's shortest bond.", "A label such as Sc1 counts that element's sites, in the structure's order.", "r²SCAN puts the magnetic metals Cr, Fe and Co too low in energy beside many of their compounds, so one that has been made can seem unstable, most of all where that element is among its competing phases.", "Plain r²SCAN's moments in the antiferromagnetic metals that we tested were about right where the measured ones are large, but 1 to 2 μB too high where those are about 2 μB or less. Plain r²SCAN also gives moments, small or large, to many metals that have no magnetic order."], "caution": "Some of these results are doubtful; see the notes after them.", "structure": {"cell": {"a": 11.738, "b": 3.928, "c": 10.229}, "sites": [["Sc", "4c", 0.0224, 0.25, 0.1215], ["Sc", "4c", 0.1027, 0.25, 0.4231], ["Sc", "4c", 0.3012, 0.25, 0.1643], ["Fe", "4c", 0.1769, 0.25, 0.885], ["Si", "4c", 0.0413, 0.25, 0.694], ["Si", "4c", 0.3225, 0.25, 0.5151], ["Si", "4c", 0.3412, 0.25, 0.7516]], "relaxed_in": "r²SCAN", "starting_structure": "a guess, made by putting other elements into another crystal's structure, and relaxing or resizing it with learned potentials"}, "values": {"magnetic_order": "antiferromagnetic", "kind_of_order_is_decided_in_this_method": true, "net_moment_μB_per_formula_unit": 0.0, "site_moments_μB": {"Sc1": [0.03, -0.03], "Sc2": [0.15, -0.15], "Sc3": [0.11, -0.11, 0.02, -0.02], "Fe": [2.29, -2.29, 2.21, -2.21]}, "list_of_orders": [{"order": "the ground state's order (spins opposed in none of the Fe–Fe pairs at 3.93 Å, all at 5.20 Å and half at 5.74 Å)", "energy_meV_per_magnetic_atom": -3.8}, {"order": "spins opposed in none of the Fe–Fe pairs at 3.93 Å, all at 5.20 Å and none at 5.74 Å", "energy_meV_per_magnetic_atom": -0.9}, {"order": "parallel spins", "energy_meV_per_magnetic_atom": 0}, {"order": "spins opposed in none of the Fe–Fe pairs at 3.93 Å, half at 5.20 Å and half at 5.74 Å", "energy_meV_per_magnetic_atom": 4.4}, {"order": "spins opposed in all of the Fe–Fe pairs at 3.93 Å, half at 5.20 Å and half at 5.74 Å", "energy_meV_per_magnetic_atom": 57}]}, "ground_state": {"method": "r²SCAN", "program": "dft", "energy_above_hull_meV_per_atom": 17}, "notes_on_the_results": {"notes": ["By their coarse meshes of k-points, the list's energies can be several meV off.", "Another structure of this formula, one built by analogy with a form of Sc₃NiSi₃, in space group C2/m, lies 15 meV per atom below the crystal.", "Spins are parallel out to 3.93 Å, and opposed in all of the Fe–Fe pairs at 5.16 Å and in half at 5.74 Å.", "This is the lowest state found from 16 collinear starts. The list's distances and energies, per Fe, are from rougher runs with fewer k-points, on the structure relaxed from parallel spins. With the two compared states relaxed and with the full k-points, this state lies 7.1 meV per Fe below parallel spins. The list leaves out further states, from +5.6 up."]}}